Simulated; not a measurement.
{"formula": "SrNiZnGa", "space_group": "R3m", "property": "Bader charges", "method": {"name": "r²SCAN, with Bader's analysis of the density", "program": "our DFT code", "known_error": "In our tests on over 100 crystals, our DFT code's and VASP's mean charges of an element differed by 0.01 e in the median, and by about 0.3 e at most, in perchlorates, where our DFT code's match a calculation with all the electrons."}, "notes": ["A Bader charge is not an oxidation state: in a salt it's usually smaller, and in an alloy it also counts how the atoms share the space.", "Our own script averages the atoms' charges, and gives any maximum of the density on a bond between two like atoms of a non-metal or metalloid to those atoms.", "Electrons between the atoms, as in an electride, count as an atom's unless the density has a maximum there."], "structure": {"cell": {"a": 4.224, "c": 16.293}, "sites": [["Sr", "3a", 0, 0, 0], ["Ni", "3a", 0, 0, 0.1852], ["Zn", "3a", 0, 0, 0.8105], ["Ga", "3a", 0, 0, 0.5192]], "relaxed_in": "r²SCAN", "starting_structure": "a calculated one from the Alexandria database"}, "values": {"mean_charges_e": {"Sr": 1.33, "Ni": -0.72, "Zn": -0.31, "Ga": -0.3}, "mean_basin_volumes_Å3": {"Sr": 21.7, "Ni": 19.8, "Zn": 20.6, "Ga": 21.8}}, "ground_state": {"method": "r²SCAN", "program": "our DFT code", "energy_above_hull_meV_per_atom": 36, "magnetic_order": "none"}, "run_times": {"this_property": ["Our DFT code, r²SCAN single point with Bader charges (4 atoms, 2,560 k-points): 40 s on 4 vCPUs (AMD EPYC)."]}}